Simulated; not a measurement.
{"step": "CH2C(C)O* → CH2CO* + C*", "face": "Ru(10-15)", "about": "Part of a network of reactions for the thermal atomic layer deposition of Ru on itself. The slab was cut from the crystal at rev-vdW-DF2's lattice (a = 2.711, c = 4.276 Å), and is 7.2 Å thick, with its lowest 50% of atoms held. It has narrow (0001) terraces, between steps of both close-packed sorts. In rev-vdW-DF2's tests of this slab with Cl, CO and an adatom, a finer k-mesh than the energies' moved an energy of adsorption by up to 0.01 eV (0.6%), a wider cell (where the site was the same) by 0.01 eV (0.6%), and more held layers by 0.13 eV (7.0%), where the percentages are of those energies' mean size.", "method": "Plane-wave PAW DFT in our DFT code. rev-vdW-DF2 made the structures and vibrations, from starts that learned potentials proposed, and r²SCAN+rVV10, optB88-vdW and RPBE are single points on those structures. optB88-vdW is close kin to rev-vdW-DF2, so their agreement shows little, and RPBE has no dispersion, so it binds large fragments too weakly. A star marks what is adsorbed. Each fragment is alone in its cell on a clean face, where a film that grows is crowded and rough. Energies are electronic, with no zero-point energy unless they say so. The slab is Ru80, with its lowest 40 atoms held, in a cell of 1.35 nm² by 22.5 Å, with a dipole correction. Its k-mesh is 2×2 shifted for structures and 3×3 for energies, which are extrapolated from a Gaussian smearing of 0.2 eV. Each energy had a search for lower electronic states. rev-vdW-DF2's also tested for a magnet, and the other methods have spin only where it found one. Wavenumbers are with the slab held still, so by the reduced mass the stretch of a bond to one of its atoms is too low, by up to about half where that atom is much the lighter. Reactants and products are each at their lowest found, and apart, from runs that aren't among those timed here. Atoms count as bonded within 1.22 times the sum of their covalent radii plus 0.1 Å, and hollows of different stacking aren't told apart.", "search": "The learned potential PET-MAD began 18 scans and 40 guesses with the bonds half made, and refined the lowest, which it also tried at 24 other places. Another learned potential climbed from 32 copies of the lowest tops. DFT tried 2 of the lowest paths, and a lower one may exist. Moves between sites and conformers are taken to be faster than the step. One calculator jumped between all these structures, which is the likely cause of any warning on its trajectory's energy.", "known_errors": ["Against 15 barriers of small molecules on Ru, Rh, Ir and NiAl, derived from measurements (three are those of functionals that match molecular beams, one of them RPBE), the mean absolute error was 0.41 eV (46% of the mean size) in rev-vdW-DF2, 0.50 (55%) in r²SCAN+rVV10, 0.35 (39%) in optB88-vdW and 0.16 (18%) in RPBE. On average rev-vdW-DF2 put the 7 from the gas 0.56 eV (77%) too low, the 5 splittings on the surface 0.29 eV (31%) too low and the 3 recombinations 0.28 eV (22%) too high. In rev-vdW-DF2, 29 differences between them of over 0.2 eV (0.87 on average) were 58% off, and 86% had the right sign. So rev-vdW-DF2 missed our pass mark (0.2 eV and 25%, with differences under 50% off and 85% right in sign). RPBE met it. Trends between faces are barely tested. No measured case had a halogen, a precursor or a large ligand, or was on Mo or a silicide.", "A random 162 steps were searched again on PET-MAD alone, about three times as hard and from another seed. In rev-vdW-DF2 its top was over 0.1 eV lower (about 14% of a typical barrier) in 24, and that much higher in 11. Only 10 of the lower ones were converged saddles that lead to the products, and those were at most 0.5 eV lower.", "As a test of the program alone, VASP made r²SCAN+rVV10 single points on the same structures for 1099 steps of smaller fragments without spin. Its barriers differed from our DFT code's by a mean 0.004 eV (0.6% of their mean size), and by at most 0.03."], "outcome": "The top is a saddle that was converged on DFT's forces, with a negative curvature along its mode. DFT relaxations from its two sides gave the structures before and after it. Those could stop at 0.05 eV/Å, so either may be a shelf and no true minimum.", "top_above_the_reactants_eV": {"rev-vdW-DF2": 1.49, "r²SCAN+rVV10": 1.52, "optB88-vdW": 1.48, "RPBE": 1.39, "range": "0.13 eV, 9% of their mean size (0.04 eV without RPBE)"}, "reaction_energy_eV": {"rev-vdW-DF2": 0.56, "r²SCAN+rVV10": 0.49, "optB88-vdW": 0.64, "RPBE": 0.72, "range": "0.23 eV, 38% of their mean size (0.15 eV without RPBE)", "signs": "agree"}, "rates": {"about": "By transition-state theory, at kT/h over the highest in free energy of the top and the two sides, with no tunnelling, diffusion or count of equivalent paths. Where two fragments meet, a constant is per site, and is to be multiplied by both coverages. The adsorbate's atoms vibrate harmonically on a rigid slab, with imaginary modes and those under 50 cm⁻¹ raised to that, which understates the entropy of what is loosely bound.", "°C": [200, 300, 400], "forward": {"rev-vdW-DF2_zero_point_change_to_the_top_eV": -0.09, "rev-vdW-DF2_prefactor_over_the_top_at_300_°C_per_s": "3.2e+13", "log10_rate_constant_per_s": {"rev-vdW-DF2": [-1.5, 1.2, 3.1], "r²SCAN+rVV10": [-1.9, 0.9, 2.8], "optB88-vdW": [-1.5, 1.2, 3.1], "RPBE": [-0.4, 2.1, 3.9], "range": [1.5, 1.2, 1.1], "range_without_RPBE": [0.4, 0.3, 0.3]}}, "backward": {"rev-vdW-DF2_zero_point_change_to_the_top_eV": -0.03, "rev-vdW-DF2_prefactor_over_the_top_at_300_°C_per_s": "2.0e+13", "log10_rate_constant_per_s": {"rev-vdW-DF2": [3.7, 5.4, 6.6], "r²SCAN+rVV10": [2.5, 4.4, 5.8], "optB88-vdW": [4.5, 6.1, 7.2], "RPBE": [6.4, 7.7, 8.5], "range": [3.9, 3.3, 2.7], "range_without_RPBE": [2.0, 1.7, 1.4]}}}, "in_rev-vdW-DF2": {"apart": {"CH2C(C)O*": "C to 3 Ru; C to 2 Ru; C to 1 Ru; O to 1 Ru", "CH2CO*": "C to 1 Ru; C to 2 Ru; O to 2 Ru", "C*": "C to 5 Ru"}, "along_the_path": {"before": {"eV_against_the_top_on_the_structures_mesh": -1.47, "parting_C1–C2_Å": 1.47, "bonded": "C to 3 Ru; C to 2 Ru; C to 1 Ru; O to 1 Ru"}, "top": {"eV_against_the_top_on_the_structures_mesh": 0.0, "parting_C1–C2_Å": 2.34, "bonded": "C to 3 Ru; C to 2 Ru; C to 1 Ru; O to 1 Ru"}, "after": {"eV_against_the_top_on_the_structures_mesh": -0.25, "parting_C1–C2_Å": 3.32, "bonded": "C to 3 Ru; C to 2 Ru; C to 1 Ru; O to 1 Ru"}}, "at_the_top": {"bonds_to_the_slab_Å": {"C1–Ru(s)": [1.95, 1.96, 1.96], "C2–Ru(s)": [2.16, 2.34], "C3–Ru(s)": [2.2], "O6–Ru(s)": [2.11]}, "own_bonds_Å": {"C2–C3": 1.41, "C3–H4": 1.09, "C3–H5": 1.1, "C2–O6": 1.25}, "bader_charge_e": -1.04, "bader_charges_e": {"C1": -0.62, "C2": 0.61, "C3": -0.13, "H4": 0.08, "H5": 0.06, "O6": -1.04}, "work_function_eV": {"clean": 4.87, "with_it": 4.84}, "d_band_centre_of_the_bonded_atoms_when_clean_eV": -1.45, "largest_move_of_a_slab_atom_Å": 0.12, "wavenumbers_cm-1": "266i 116 146 205 307 322 463 485 502 557 590 830 927 981 1356 1526 2991 3084", "structure_Å": "C1 0.00 0.00 -0.20; C2 1.70 0.31 1.38; C3 1.51 1.62 1.87; H4 0.54 2.10 1.70; H5 2.01 1.87 2.81; O6 2.07 -0.80 1.83; Ru(s) 0.56 -1.38 -1.48; Ru(s) 0.25 1.45 -1.49; Ru(s) -1.89 -0.21 -0.65; Ru(s) 2.85 -1.09 -0.10; Ru(s) 2.52 1.68 -0.07"}}, "run_times": ["a search for a fragment's poses with the learned potential PET-MAD (86 atoms): 488 s on 16 vCPUs (AMD EPYC).", "a search for a step's saddles with the learned potential PET-MAD (86 atoms): 1,169 s on 16 vCPUs (Intel Xeon).", "rev-vdW-DF2 search for a saddle and its ends in our DFT code, with the learned potential PET-MAD choosing the steps (86 atoms): 1,884 s on 16 vCPUs (Intel Xeon).", "rev-vdW-DF2 relaxation of a slab in our DFT code (80 atoms): 45 s on 16 vCPUs (AMD EPYC).", "rev-vdW-DF2 single point on a slab in our DFT code, with a search for lower electronic states, 3 runs (80 to 86 atoms): 29 to 544 s each on 16 vCPUs (AMD EPYC).", "r²SCAN+rVV10 single point on a slab in our DFT code, with a search for lower electronic states, 2 runs (80 to 86 atoms): 156 to 213 s each on 16 vCPUs (AMD EPYC).", "optB88-vdW single point on a slab in our DFT code, with a search for lower electronic states, 2 runs (80 to 86 atoms): 54 to 84 s each on 16 vCPUs (AMD EPYC).", "RPBE single point on a slab in our DFT code, with a search for lower electronic states, 2 runs (80 to 86 atoms): 37 to 91 s each on 16 vCPUs (AMD EPYC).", "searches for saddles and their ends with a learned potential, and not DFT (86 atoms): 64 s on one shared H100.", "rev-vdW-DF2 force constants of an adsorbate by finite differences in our DFT code (86 atoms): 936 s on 16 vCPUs (AMD EPYC)."]}